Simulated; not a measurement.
{"reaction": "Mg(NiPr2)2 → MgH(NiPr2) + iPrN=CMe2", "what": "β-Hydride elimination from NiPr2 in bis(diisopropylamido)magnesium, in the gas", "ligands": {"NiPr2": "diisopropylamido"}, "about": "Each species is calculated as one uncharged molecule in vacuum, in its lowest form found, whatever its form in a real solid, liquid or vapour. Molecules are chosen to fill series, and some have never been made.", "series": ["β-Hydride elimination from NiPr2 in M(NiPr2)2, in the gas", "β-Hydride elimination from X in MgX2, in the gas"], "method": {"program": "The DFT code, in Gaussian basis sets, with all electrons and scalar relativity (X2C).", "structures": "Shapes, conformers and spins were searched with the learned potential OrbMol-v2. The lowest few of each spin were then relaxed in PBE0-D3(BJ), which also gave the harmonic vibrations. That used x2c-TZVPPall on C and H, and the energies' basis on other atoms.", "energies": "Single points on those structures, each with a search for lower electronic states, in x2c-TZVPPall (quadruple zeta from K on) with added diffuse functions, and with no counterpoise correction. Open shells are unrestricted, and so is a singlet where that lowers it. Each species has the spin that is lowest in ωB97M-V, which is the main method. ωB97M(2) is a double hybrid.", "CCSD(T)": "On restricted Hartree–Fock orbitals, in x2c-TZVPPall, plus MP2's change on going to x2c-QZVPPall with added diffuse functions. Hf to Hg instead have cc-pwCVTZ-PP and cc-pwCVQZ-PP, with core potentials. The valence is correlated, with any shells just under it, and the rest is frozen. It isn't extrapolated to a complete basis.", "thermal_terms": "An ideal gas at 1 bar, of rigid rotors with PBE0-D3(BJ)'s unscaled harmonic vibrations. The entropy of modes under about 100 cm⁻¹ is damped by Grimme's formula. Only one conformer counts, so entropies and free energies of floppy molecules are rough. All the methods share these terms, and the spin–orbit shift.", "charges_and_bond_orders": "Intrinsic charges and spin populations come from the DFT code's own form of intrinsic atomic orbitals, and bond orders are Wiberg–Mayer indices in similar orbitals.", "spin_orbit_coupling": "Only degenerate radicals' first-order lowering is counted, from their PBE0 orbitals, or for a free atom from the DFT code's built-in PBE atom."}, "check_against_measurements": "This kind of step is unchecked, as the check had no such case. On 16 measured enthalpies of reductive elimination (of H2, CH4, SiH4 or a halogen, mostly from groups 13 and 14), ωB97M-V is off by a mean of 11 kJ/mol (3.7%), and passes the marks that were set beforehand.", "check_of_the_search": "Of 139 random reactions that were searched again, with 2.5 times the effort and other random starts, 0 of 263 species and 2 of 32 saddles came out over 4 kJ/mol lower. The largest fall in a barrier was 41 kJ/mol (13%). The reaction enthalpies moved by a mean of 0.1 kJ/mol (0.04%). That leaves out 1 whose repeat hadn't ended.", "products_less_reactants": {"enthalpy_at_298_K_kJ_per_mol": {"ωB97M-V": 128.4, "PBE0-D3(BJ)": 137.3, "r²SCAN-D4": 131.6, "ωB97M(2)": 129.9, "CCSD(T)": 135.0}, "agreement": "The 5 values agree on its sign. They span 9 kJ/mol, or 7% of ωB97M-V's.", "its_parts_kJ_per_mol": {"ωB97M-V electronic energy": 146.4, "spin–orbit shift": 0.0, "PBE0-D3(BJ) zero-point energy": -18.9, "heating to 298 K": 0.8}, "PBE0-D3(BJ)_entropy_at_298_K_J_per_mol_K": 197, "ωB97M-V_Gibbs_energy_at_1_bar_kJ_per_mol": {"298 K": 70, "500 K": 26, "700 K": -17}, "D3(BJ)_dispersion's_part_of_PBE0's_value_kJ_per_mol": 20.7}, "barrier": {"path": "One step, in the reactant's spin, in which a hydrogen moves from the ligand's β carbon to the centre, through a four-membered ring. No other mechanism was searched, and one may be faster.", "search": "It's the lowest found in 48 tries with the learned potential OrbMol-v2, refined in PBE0-D3(BJ). Only the potential's own saddle, which lies close by, was followed downhill to both sides.", "check_against_measurements": "This reaction counts as unchecked, as the check had too few cases like it. A check on 9 measured activation energies (of β-hydride elimination from alkyls of B, Al and Ga, and of the decay of SiH4, Si2H6 and GeH4) missed its marks, as only 5 gave a saddle in PBE0. With ωB97M-V added for such saddles, 9 of the same cases give one, and ωB97M-V is off by a mean of 10 kJ/mol (6.3%), and most on Si2H6, whose saddle lies under its products. Its changes between like molecules are 83% off, and too few are clear for a verdict.", "notes": ["In enthalpy the saddle lies below the separate products, so parting those takes more than this barrier."], "from_the_separate_reactants_to_the_saddle_without_tunnelling": {"enthalpy_at_298_K_kJ_per_mol": {"ωB97M-V": 118.0, "PBE0-D3(BJ)": 113.7, "r²SCAN-D4": 102.6, "ωB97M(2)": 121.5, "CCSD(T)": 120.9}, "agreement": "The 5 values agree on its sign. They span 19 kJ/mol, or 16% of ωB97M-V's.", "its_parts_kJ_per_mol": {"ωB97M-V electronic energy": 132.4, "spin–orbit shift": 0.0, "PBE0-D3(BJ) zero-point energy": -12.5, "heating to 298 K": -1.9}, "PBE0-D3(BJ)_entropy_at_298_K_J_per_mol_K": -10, "ωB97M-V_Gibbs_energy_at_1_bar_kJ_per_mol": {"298 K": 121, "500 K": 121, "700 K": 121}, "D3(BJ)_dispersion's_part_of_PBE0's_value_kJ_per_mol": -4.5}, "saddle_in_PBE0-D3(BJ)": {"imaginary_wavenumber_cm⁻¹": 581, "breaking": [{"bond": "C–H", "length_Å": 1.771, "order": 0.33}, {"bond": "Mg–N", "length_Å": 2.084, "order": 0.14}], "forming": [{"bond": "Mg–H", "length_Å": 1.829, "order": 0.18}], "moving_hydrogen's_intrinsic_charge_e": -0.47, "centre's_intrinsic_charge_e": 1.56, "atoms_Å": "Mg 0.000 0.000 0.000; C -2.730 2.044 -1.174; C -1.948 0.762 -1.117; C -1.591 0.195 -2.468; N -2.074 -0.135 -0.149; C -2.708 0.246 1.105; C -1.713 0.952 2.025; C -3.251 -1.007 1.766; H -3.772 1.805 -1.416; H -2.715 2.585 -0.231; H -2.335 2.691 -1.954; H -0.373 1.543 -0.908; H -0.946 -0.683 -2.381; H -2.518 -0.145 -2.943; H -1.111 0.936 -3.105; H -3.548 0.926 0.920; H -1.281 1.842 1.556; H -2.185 1.270 2.956; H -0.900 0.269 2.310; H -3.744 -0.770 2.711; H -2.439 -1.710 1.969; H -3.968 -1.504 1.112; C 1.131 -3.001 2.162; C 1.449 -2.474 0.762; C 0.446 -3.026 -0.238; N 1.459 -1.032 0.702; C 2.658 -0.412 1.214; C 3.842 -0.519 0.252; C 2.381 1.049 1.529; H 1.213 -4.090 2.216; H 0.112 -2.718 2.442; H 1.810 -2.578 2.904; H 2.436 -2.875 0.480; H 0.389 -4.116 -0.199; H -0.561 -2.645 -0.027; H 0.719 -2.736 -1.256; H 2.962 -0.892 2.160; H 4.033 -1.557 -0.024; H 4.759 -0.117 0.693; H 3.625 0.038 -0.664; H 2.045 1.578 0.626; H 1.607 1.143 2.296; H 3.273 1.569 1.882"}}, "rates": {"method": "Transition-state theory for this one path, with no tunnelling or recrossing. It's capped where the step or its reverse would outrun the collisions of hard spheres 5 Å across. It's the forward rate alone, in the high-pressure limit, so a small molecule at a reactor's pressure can be far slower, and a surface far faster. The rates aren't checked against measurements, and an error of 10 kJ/mol changes one 8-fold at 300 °C. The methods share their entropies, whose error can be tenfold too, and isn't in the spread.", "200 °C": {"log10_of_the_rate_per_s": {"ωB97M-V": -0.4, "PBE0-D3(BJ)": 0.1, "r²SCAN-D4": 1.3, "ωB97M(2)": -0.8, "CCSD(T)": -0.7}, "spread_across_methods_in_powers_of_ten": 2.1, "in_ωB97M-V": {"set_by": "the saddle", "ΔH_kJ_per_mol": 118, "log10_of_the_prefactor_of_exp(−ΔH/RT)_per_s": 12.6}}, "300 °C": {"log10_of_the_rate_per_s": {"ωB97M-V": 2.0, "PBE0-D3(BJ)": 2.4, "r²SCAN-D4": 3.4, "ωB97M(2)": 1.7, "CCSD(T)": 1.7}, "spread_across_methods_in_powers_of_ten": 1.7, "in_ωB97M-V": {"set_by": "the saddle", "ΔH_kJ_per_mol": 118, "log10_of_the_prefactor_of_exp(−ΔH/RT)_per_s": 12.7}}, "400 °C": {"log10_of_the_rate_per_s": {"ωB97M-V": 3.7, "PBE0-D3(BJ)": 4.1, "r²SCAN-D4": 4.9, "ωB97M(2)": 3.5, "CCSD(T)": 3.5}, "spread_across_methods_in_powers_of_ten": 1.5, "in_ωB97M-V": {"set_by": "the saddle", "ΔH_kJ_per_mol": 118, "log10_of_the_prefactor_of_exp(−ΔH/RT)_per_s": 12.9}}}, "species": [{"species": "Mg(NiPr2)2", "name": "bis(diisopropylamido)magnesium", "formula": "C12H28MgN2", "spin": "singlet", "starts_relaxed": {"by the learned potential": 48, "by DFT, until clearly higher": 2}, "in_PBE0-D3(BJ)": {"bonds_to_the_centre": [{"ligand": "NiPr2", "count": 2, "distances_Å": {"Mg–N": 1.913}, "bond_order": 0.39, "relaxed_force_constant_N_per_m": 247, "ligand's_intrinsic_charge_e": -0.79}], "angles_degrees": {"N–Mg–N": [180]}, "centre's_charge_e": {"intrinsic": 1.57, "Bader": 1.68}, "dipole_moment_D": 0.0, "highest_filled_level_eV": -5.32, "orbital_gap_eV": 4.96, "zero_point_energy_kJ_per_mol": 1014.2, "entropy_at_298_K_J_per_mol_K": 616, "strongest_harmonic_infrared_bands_[cm⁻¹,km/mol]": [[1228, 318], [2935, 214], [2997, 187], [3065, 116], [3121, 294]], "atoms_Å": "Mg 0.000 0.000 0.000; C -2.976 1.448 -2.242; C -1.766 1.871 -1.412; C -0.506 1.791 -2.259; N -1.569 1.070 -0.229; C -2.605 1.109 0.772; C -2.799 2.489 1.396; C -2.262 0.098 1.854; H -2.863 0.409 -2.564; H -3.900 1.522 -1.667; H -3.088 2.078 -3.128; H -1.904 2.935 -1.151; H 0.365 2.154 -1.702; H -0.321 0.753 -2.571; H -0.581 2.385 -3.171; H -3.576 0.803 0.348; H -3.073 3.232 0.646; H -3.590 2.474 2.150; H -1.871 2.819 1.871; H -3.013 0.066 2.645; H -1.308 0.359 2.333; H -2.184 -0.912 1.436; C 1.835 -3.400 1.051; C 1.587 -2.466 -0.131; C 0.258 -2.806 -0.787; N 1.569 -1.071 0.230; C 2.784 -0.515 0.773; C 3.960 -0.553 -0.200; C 2.509 0.919 1.192; H 1.834 -4.446 0.735; H 1.056 -3.263 1.806; H 2.798 -3.200 1.523; H 2.371 -2.671 -0.880; H 0.208 -3.848 -1.105; H -0.568 -2.651 -0.079; H 0.087 -2.185 -1.673; H 3.095 -1.057 1.682; H 4.203 -1.576 -0.495; H 4.857 -0.118 0.247; H 3.714 0.008 -1.107; H 2.221 1.524 0.320; H 1.704 0.964 1.935; H 3.385 1.398 1.632"}}, {"species": "MgH(NiPr2)", "name": "(diisopropylamido)hydridomagnesium", "formula": "C6H15MgN", "spin": "singlet", "starts_relaxed": {"by the learned potential": 32, "by DFT, until clearly higher": 1}, "in_PBE0-D3(BJ)": {"bonds_to_the_centre": [{"ligand": "H", "count": 1, "distances_Å": {"Mg–H": 1.701}, "bond_order": 0.6, "relaxed_force_constant_N_per_m": 150, "ligand's_intrinsic_charge_e": -0.58}, {"ligand": "NiPr2", "count": 1, "distances_Å": {"Mg–N": 1.915}, "bond_order": 0.34, "relaxed_force_constant_N_per_m": 247, "ligand's_intrinsic_charge_e": -0.81}], "angles_degrees": {"H–Mg–N": [180]}, "centre's_charge_e": {"intrinsic": 1.39, "Bader": 1.6}, "dipole_moment_D": 1.17, "highest_filled_level_eV": -5.49, "orbital_gap_eV": 5.14, "zero_point_energy_kJ_per_mol": 520.7, "entropy_at_298_K_J_per_mol_K": 427, "strongest_harmonic_infrared_bands_[cm⁻¹,km/mol]": [[317, 195], [322, 254], [1231, 126], [1624, 255], [3122, 131]], "atoms_Å": "Mg 0.000 0.000 0.000; H 0.792 1.211 0.894; C -2.372 -1.227 -2.999; C -0.952 -1.316 -2.446; C -0.138 -0.122 -2.917; N -0.894 -1.362 -1.006; C -1.539 -2.476 -0.356; C -0.951 -3.831 -0.740; C -1.436 -2.275 1.147; H -2.368 -1.183 -4.091; H -2.869 -0.331 -2.616; H -2.970 -2.092 -2.707; H -0.485 -2.213 -2.888; H 0.902 -0.198 -2.579; H -0.118 -0.037 -4.004; H -0.573 0.812 -2.535; H -2.615 -2.506 -0.599; H -1.045 -4.020 -1.810; H 0.112 -3.865 -0.485; H -1.460 -4.644 -0.216; H -1.925 -3.074 1.707; H -0.383 -2.268 1.461; H -1.907 -1.333 1.450"}}, {"species": "iPrN=CMe2", "name": "N-isopropyl-2-propanimine", "formula": "C6H13N", "smiles": "CC(C)=NC(C)C", "spin": "singlet"}], "run_times": ["search over shapes, conformers and spins, with the learned potential OrbMol-v2, 3 runs (20 to 43 atoms): 51 to 489 s each on 4 vCPUs (AMD EPYC).", "PBE0-D3(BJ) relaxations and vibrations, in the DFT code (43 atoms): 520 s on 16 vCPUs (AMD EPYC).", "single points in four functionals, with PBE0's charges and bond orders, in the DFT code, 2 runs (43 atoms): 382 to 493 s each on 16 vCPUs (AMD EPYC).", "PBE0-D3(BJ) relaxations and vibrations, in the DFT code, 2 runs (20 to 23 atoms): 37 to 184 s each on 8 vCPUs (AMD EPYC).", "single points in four functionals, with PBE0's charges and bond orders, in the DFT code, 2 runs (20 to 23 atoms): 65 to 145 s each on 8 vCPUs (AMD EPYC).", "CCSD(T) in a triple-zeta basis, and MP2 in a quadruple-zeta one, in the DFT code, 2 runs (43 atoms): 108 to 123 s each on one H200.", "CCSD(T) in a triple-zeta basis, and MP2 in a quadruple-zeta one, in the DFT code (23 atoms): 271 s on 32 vCPUs (AMD EPYC).", "CCSD(T) in a triple-zeta basis, and MP2 in a quadruple-zeta one, in the DFT code (20 atoms): 142 s on 16 vCPUs (AMD EPYC).", "search for the saddle point, with the learned potential OrbMol-v2 (43 atoms): 1,584 s on 4 vCPUs (AMD EPYC).", "PBE0-D3(BJ) saddle search and vibrations, in the DFT code (43 atoms): 335 s on 16 vCPUs (AMD EPYC)."]}